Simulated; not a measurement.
{"formula": "Ba3Cu2RuO9", "space_group": "C2/m", "property": "Mössbauer parameters", "of": {"nucleus": "99Ru"}, "method": {"name": "r²SCAN", "program": "dft", "known_error": "In our tests its isomer shifts missed 11 measured ones by 0.06 mm/s on average, of a range of 1.9."}, "notes": ["The parameters are for atoms at rest. Velocities are for the γ ray of 89.4 keV. They are calculated without the U, on the structure and in the magnetic order that r²SCAN+U gave. The coupling is eQVzz, for the excited level's tabulated quadrupole moment Q of +231 mb (Stone, IAEA, INDC(NDS)-0833, 2021).", "The hyperfine field rests on the calculated magnetic order, leaves out its orbital and dipolar parts, which can be as large, and isn't given as a value. In our tests on two oxides, with parallel spins, it was 0.9 and 2.9 times the measured one.", "The isomer shift is against Ru metal, from the density at the nucleus by a straight line that is fitted to the measured shifts of 11 sites. Four of those are complex ions, which we calculated in salts of our own choice. We haven't compared this nucleus's calculated couplings with measured ones.", "The gradients are those of the magnetic state, whose order, uneven filling of the orbitals or slight distortion can give a site a gradient or an asymmetry that the structure's symmetry forbids.", "The gradient at Ru depends on how its open d shell is filled, which spin–orbit coupling, left out here, can change. In our tests on four salts of Fe with nearly degenerate d orbitals, the splittings were mostly 1.6 to 3 times too large.", "The remaining notes are on the crystal's structure and ground state.", "r²SCAN+U can choose the wrong magnetic order, or give one to a crystal that really has none."], "caution": "Some of these results are doubtful; see the notes after them.", "values": {"sites": {"Ru": {"isomer_shift_mm_per_s": 0.42, "quadrupole_coupling_mm_per_s": 0.41, "Vzz_1e21_V_per_m2": 5.33, "asymmetry": 0.54, "Vzz_axis": "at 65° to its shortest bond (to O)", "contact_hyperfine_field_T": null}}}, "structure": {"cell": {"a": 10.067, "b": 5.548, "c": 7.041, "beta": 93.85}, "sites": [["Ba", "2a", 0, 0, 0], ["Ba", "4i", 0.3314, 0, 0.679], ["Cu", "4i", 0.3366, 0, 0.1502], ["Ru", "2c", 0, 0, 0.5], ["O", "2b", 0, 0.5, 0], ["O", "4e", 0.25, 0.25, 0], ["O", "4i", 0.1491, 0, 0.3542], ["O", "8j", 0.0819, 0.2431, 0.6587]], "relaxed_in": "r²SCAN+U (U = 3 eV on Cu)", "starting_structure": "a calculated one from the Alexandria database"}, "ground_state": {"method": "r²SCAN+U", "program": "dft", "energy_above_hull_meV_per_atom": 77, "magnetic_order": "antiferromagnetic"}, "notes_on_the_results": {"notes": ["At Ru, a coarser mesh of k-points changes the quadrupole coupling by 0.03 mm/s.", "At Ru the calculation gives a contact hyperfine field of size 14.4 T.", "By Löwdin's projections, Ru's d orbitals hold 5.91 electrons, and dxy + dx²−y² − (dxz + dyz)/2 − dz² is +0.08, with z along the axis of Vzz. These counts move charge from anions to cations, so they compare only between sites with like neighbours, and to about 0.03 electron. A positive imbalance makes Vzz more positive, but uneven p orbitals, which aren't counted, often outweigh it.", "The remaining notes are on the crystal's structure and ground state.", "The crystal's relaxation began in space group P-3m1 with 15 atoms in the primitive cell, and didn't keep that symmetry.", "Against the structure on which the magnetic orders were first compared, the lowest one's relaxation strains the crystal by up to 5.1% and shifts atoms by up to 0.12 Å.", "The electrons with a U may settle in several states, and this is the lowest that a search found in this cell.", "The crystal comes out as a metal with its U, which suits insulators: a U favours moments, and an order of charges or orbitals that would open a gap can be missed.", "The ground state leaves out spin–orbit coupling, which is strong on Ru, and can change or remove the moments, and with them the order and any gap."]}, "run_times": {"this_property": ["r²SCAN single point, 3 runs (30 atoms, spin-polarised): from 40 s (24 k-points) to 3.1 min (240 k-points) on 16 vCPUs (AMD EPYC), summing to 6.7 min.", "r²SCAN single point with electric field gradients, 2 runs (30 atoms, spin-polarised): 1.8 min (128 k-points) and 1.9 min (240 k-points) on 16 vCPUs (AMD EPYC).", "Together these used 2.8 vCPU-hours."]}}